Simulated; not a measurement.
{"formula": "In6SnCl8", "space_group": "R-3", "property": "orbital make-up of the electronic states", "method": {"name": "r²SCAN+rVV10, with Löwdin's projections of the states", "program": "our DFT code", "known_error": "In our tests on 61 crystals, our DFT code and VASP agreed within 0.05 eV on a centre and 1 point on a share nine times in ten, but another choice of orbitals often changes a share by 10 to 60% of itself, and typically moves a centre by 0.1 eV, or by 0.3 for an early metal's d and 0.7 for a metal's p."}, "notes": ["Our DFT code projects the states on free atoms' orbitals, made orthogonal by Löwdin's method, and our own script averages over energy, so counts and shares are approximate.", "A shell's centre is the mean energy of the middle 80% of its filled states, over all its element's atoms, and its marks are the means around their 10% and 90% points. Its count includes its share of the bonds, so a formally empty shell has one too.", "Energies are from the valence-band top, and states are counted down to −17 eV. A shell may have gaps between its marks, so its centre is a mean and needn't be a level. Weight in a distant band can pull a mark far out, and the centre too.", "The shares of the highest filled and the lowest empty state are means over any states that are degenerate with them. Those within 0.3 eV can differ, since a flatter band nearby can outweigh that state.", "The rest of the states lies in shells that aren't named, such as most elements' outer s, or in no orbital, as between the atoms.", "These states are calculated without spin–orbit coupling, which would split In 5p and Sn 5p.", "The remaining notes are on the crystal's structure and ground state.", "The gap of a halide in r²SCAN+rVV10 is typically 25 to 35% too narrow, by our tests."], "structure": {"cell": {"a": 9.559, "c": 17.748}, "sites": [["In", "18f", 0.0558, 0.3123, 0.2479], ["Sn", "3a", 0, 0, 0], ["Cl", "6c", 0, 0, 0.276], ["Cl", "18f", 0.0262, 0.7723, 0.9108]], "relaxed_in": "r²SCAN+rVV10", "starting_structure": "a calculated one from the Alexandria database"}, "values": {"filled_shells": {"In 5s": {"electrons_per_atom": 1.8, "centre_eV": -2.45, "lower_mark_eV": -5.2, "upper_mark_eV": -0.4}, "In 5p": {"electrons_per_atom": 0.9, "centre_eV": null, "lower_mark_eV": null, "upper_mark_eV": -0.7}, "Sn 5s": {"electrons_per_atom": 1.9, "centre_eV": -4.79, "lower_mark_eV": -7.7, "upper_mark_eV": -0.2}, "Sn 5p": {"electrons_per_atom": 1.4, "centre_eV": null, "lower_mark_eV": null, "upper_mark_eV": -2.5}, "Cl 3p": {"electrons_per_atom": 5.4, "centre_eV": -3.08, "lower_mark_eV": -4.8, "upper_mark_eV": -1.4}}, "shares_within_0.3_eV_of_the_valence_band_top_percent": {"Cl 3p": 45, "In 5s": 30, "Sn 5s": 16, "In 5p": 7, "the rest": 2}, "shares_within_0.3_eV_of_the_conduction_band_bottom_percent": {"In 5p": 70, "Sn 5p": 10, "Cl 3p": 7, "In 5s": 2, "the rest": 11}, "shares_of_the_highest_filled_state_percent": {"Cl 3p": 44, "In 5s": 34, "Sn 5s": 15, "In 5p": 6, "the rest": 2}, "shares_of_the_lowest_empty_state_percent": {"In 5p": 68, "Sn 5p": 12, "Cl 3p": 6, "In 5s": 1, "the rest": 13}}, "ground_state": {"method": "r²SCAN+rVV10", "program": "our DFT code", "energy_above_hull_meV_per_atom": 76, "magnetic_order": "none"}, "notes_on_the_results": {"notes": ["Part of In 5p lies far down, among the s bands, which pull its lower mark down to −15.3 eV, and can pull its centre too, which comes out at −4.63 eV, so neither is given as a value.", "Part of Sn 5p lies far down, among the s bands, which pull its lower mark down to −15.3 eV, and can pull its centre too, which comes out at −5.55 eV, so neither is given as a value."]}, "run_times": {"this_property": ["Our DFT code, r²SCAN+rVV10 single point with density of states (15 atoms, 4×4×4 k-mesh, 8×8×8 k-mesh for the density of states): 36 s on 16 vCPUs (Intel Xeon)."]}}